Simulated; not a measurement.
{"material": "amorphous SiO₂/largely crystalline HfO₂ with an oxide layer of 75% Y and 25% Li", "family": "dipole layers between amorphous silica and largely crystalline hafnia", "design": {"dopant": "Li", "codopant": "Y", "share": 75}, "added_cations_1e14_per_cm2": {"Li": 1.81, "Y": 5.44}, "method": "Learned potentials made this structure. NEP89 quenched the two films, and PET-MAD relaxed them, and then, with every mass set to 25 u, melted the middle of the stack at 5000 K, held it at 3200 K for 4.5 ps, cooled it to 1400 K in 9 ps and then to 100 K, and relaxed it. r²SCAN at 500 eV (PAW, Γ point, dipole correction) then relaxed it for up to 12 steps, towards 0.12 eV/Å. Atoms tagged 0 stayed where the potentials put them, and those tagged 2 moved as one body. The undoped stacks' and crystalline oxides' values were calculated beforehand in the DFT code, with the same PAW files. A threshold shift is the vacuum step of a blank, which is the same stack with a layer of HfO₂, less this stack's.", "check_against_measurements": "This method missed its check: for six elements, differences between mean shifts were 0.32 V off, where 0.25 was allowed and predicting no change gives 0.44. That supports a large change's direction, and not its size. The other quantities are unchecked. No measured shift was compared for Li. Measured with Y alone, in other stacks: −0.14 V for 0.1 nm of its oxide, and −0.22 V for 0.7 nm (Zheng et al., IEEE Transactions on Electron Devices, 2022).", "limits": "There is no silicon channel, gate metal or fixed charge, and the layer was put at the interface by hand. The potentials have no explicit long-range electrostatics. PET-MAD's energies favour large dipoles more than r²SCAN's do, so it probably exaggerates differences between layers. The slab's free faces can set its gap. The melt's height is fixed by an assumed volume for each oxide, which the added thickness mostly repeats.", "note": "This is one small glass. Its step scatters from glass to glass by 0.6 to 1.2 V, depending on the layer, so only the mean of many is a prediction. A state's shares are as the DFT code divides it among the atoms, and another division would give other shares.", "zero_of_the_shifts": "The blank only adds HfO₂ to HfO₂, which should shift nothing, yet its vacuum step lies 0.26 ± 0.05 V from that of the stack with no layer, for an unknown cause. So the zero of these shifts is unsure by about that much, and those from the blank were mostly more negative than the measured ones.", "threshold_shift_of_all_cells_V": {"mean": -0.529, "standard_error": 0.073, "cells": 128, "mean_from_the_stack_with_no_layer": -0.265}, "r2SCAN": {"vacuum_step_hafnia_less_silica_eV": -1.809, "slab_gap_eV": 3.964, "highest_filled_state_shares": {"O": 0.95, "Si": 0.03, "Hf": 0.0, "Li": 0.0, "Y": 0.01}, "lowest_empty_state_shares": {"O": 0.4, "Si": 0.0, "Hf": 0.6, "Li": 0.0, "Y": 0.0}, "threshold_shift_V": 0.782, "largest_force_left_eV_per_angstrom": 0.113, "dopants": {"Li": {"effective_coordination_number": 2.7, "oxygen_bond_angstrom": 1.922, "share_of_its_oxygens_on_Si": 0.8, "share_of_its_oxygens_on_Hf": 0.2}, "Y": {"effective_coordination_number": 4.81, "oxygen_bond_angstrom": 2.236, "share_of_its_oxygens_on_Si": 0.4, "share_of_its_oxygens_on_Hf": 0.6}}, "Si_O_Si_bridges": 41, "oxygens_on_one_Si": 15, "O_O_bonds": 0}, "structure_from_the_learned_potentials": {"cell_angstrom": [10.5, 10.5, 29.0], "elements": "O Si O Si O O O O O O Si O Si O O O O Si O Si O O O Si O O Si O O O O Si Si Si O O Si O Si O O O O O O O Si Si Si O Si O Si Si O Si O O O O Si O Si Si O O O O O O Si O O Hf O O O O O O O Hf O O Hf O O Hf Hf Hf Hf O O O O O Hf O O O O O Hf O Hf Hf Hf O Hf O Hf Hf O O O Hf O Hf Hf O O O O Hf O O O O O O Hf O O Hf O O Hf O O Hf Hf O O O Li O O Li O Y O O Y O O O O Y Y O Y Y", "tags": "100011000101101101011011100110011111000111001110001001111000010000000100112112122211122211122211212112212121122112112112212212222112221121122211111111111111111111", "positions_angstrom": [[1.16, 3.676, 9.929], [8.499, 0.38, 6.599], [6.005, 5.307, 8.192], [9.253, 5.872, 7.134], [6.388, 1.968, 12.207], [6.977, 3.443, 10.02], [2.183, 1.842, 8.38], [8.112, 10.235, 8.042], [0.698, 2.908, 6.46], [6.433, 7.267, 14.244], [9.8, 2.844, 7.307], [7.373, 6.457, 10.47], [0.994, 2.126, 9.456], [5.594, 0.103, 7.573], [3.054, 6.403, 10.904], [0.843, 1.24, 10.827], [1.512, 9.627, 8.049], [2.458, 6.762, 16.012], [10.091, 1.973, 8.643], [8.119, 7.6, 9.63], [4.535, 4.292, 10.146], [7.318, 10.379, 5.587], [9.754, 7.127, 15.548], [3.876, 5.105, 11.412], [6.519, 0.905, 9.942], [7.854, 5.862, 6.302], [1.434, 7.113, 6.285], [4.986, 2.955, 14.06], [2.771, 8.681, 9.994], [1.994, 0.681, 6.02], [9.397, 4.352, 7.673], [6.558, 2.718, 13.665], [10.205, 1.731, 11.949], [1.045, 4.291, 11.426], [9.131, 6.985, 12.883], [3.586, 8.492, 12.555], [5.011, 2.874, 6.384], [5.503, 6.865, 6.084], [4.252, 7.87, 6.092], [6.924, 8.786, 9.397], [1.113, 8.073, 12.027], [10.216, 0.78, 13.248], [9.069, 6.907, 8.398], [4.816, 9.271, 5.376], [8.777, 1.807, 11.182], [2.612, 4.193, 12.032], [9.936, 5.689, 16.291], [2.5, 8.381, 8.44], [2.096, 2.129, 6.776], [8.59, 2.023, 6.577], [2.641, 7.884, 11.386], [5.71, 4.23, 5.803], [5.738, 3.947, 9.068], [10.179, 7.213, 11.711], [4.872, 5.58, 12.588], [7.219, 2.051, 10.844], [9.447, 8.077, 10.532], [1.685, 7.072, 7.905], [0.053, 6.23, 6.166], [9.991, 10.393, 6.293], [1.025, 9.971, 6.519], [8.166, 5.547, 16.342], [6.66, 10.376, 8.755], [6.28, 5.552, 6.591], [3.852, 8.416, 7.559], [5.303, 1.534, 5.502], [3.381, 3.003, 6.35], [5.571, 2.79, 7.929], [1.128, 8.597, 5.69], [0.355, 5.739, 11.334], [5.718, 0.02, 5.95], [2.946, 6.941, 5.599], [1.435, 2.386, 18.739], [8.056, 9.519, 18.176], [6.346, 9.201, 21.804], [4.634, 5.301, 20.032], [1.263, 7.833, 19.591], [6.343, 3.954, 21.805], [10.027, 3.996, 16.546], [8.096, 3.628, 23.616], [8.096, 8.88, 23.617], [4.594, 5.068, 22.099], [0.568, 10.223, 15.654], [4.604, 10.478, 19.962], [10.004, 1.435, 19.441], [9.844, 9.202, 21.801], [1.102, 1.186, 23.564], [8.094, 10.317, 22.091], [0.933, 4.233, 18.18], [2.894, 1.12, 19.44], [7.768, 7.522, 15.731], [9.848, 1.228, 21.61], [4.596, 1.186, 23.563], [2.842, 3.955, 21.806], [9.6, 3.32, 19.05], [9.756, 8.483, 18.09], [4.596, 10.316, 22.092], [4.576, 7.736, 19.407], [1.093, 3.626, 23.624], [6.28, 0.148, 17.883], [7.968, 8.073, 19.774], [6.345, 6.478, 21.614], [2.844, 7.732, 23.195], [8.075, 5.439, 19.867], [2.844, 2.479, 23.191], [4.735, 3.98, 18.255], [9.845, 2.482, 23.192], [1.231, 5.698, 16.215], [4.436, 7.798, 14.266], [1.09, 8.879, 23.618], [1.095, 5.067, 22.098], [9.886, 7.116, 19.604], [7.428, 4.038, 13.472], [2.847, 1.232, 21.604], [1.069, 0.13, 19.889], [2.862, 6.567, 19.475], [4.591, 3.626, 23.619], [6.351, 6.736, 19.486], [8.121, 4.408, 18.093], [9.848, 3.951, 21.805], [8.088, 1.189, 23.561], [2.74, 7.574, 17.429], [1.101, 6.439, 23.568], [1.094, 10.318, 22.09], [1.077, 5.267, 19.956], [2.849, 6.482, 21.611], [2.843, 9.206, 21.809], [9.844, 6.478, 21.614], [8.097, 6.438, 23.569], [9.958, 5.858, 18.021], [6.171, 1.318, 19.51], [6.343, 1.229, 21.605], [4.596, 8.876, 23.617], [6.346, 7.73, 23.196], [4.304, 2.779, 16.812], [8.105, 0.385, 19.888], [9.845, 7.734, 23.193], [4.776, 9.267, 15.486], [4.426, 2.493, 19.593], [6.343, 2.481, 23.189], [8.097, 5.068, 22.096], [4.595, 6.435, 23.573], [3.013, 0.042, 17.762], [9.461, 0.65, 17.703], [4.589, 4.71, 14.39], [6.748, 7.912, 17.54], [6.212, 5.361, 17.986], [3.446, 2.395, 13.038], [3.87, 6.156, 15.414], [7.225, 5.937, 12.506], [2.892, 4.941, 18.146], [0.175, 3.259, 12.341], [1.582, 9.913, 13.83], [3.074, 0.863, 14.054], [7.09, 1.635, 14.78], [2.296, 7.974, 14.923], [8.154, 9.467, 16.002], [9.17, 0.769, 15.402], [1.132, 9.352, 17.529], [6.806, 2.927, 18.49], [4.702, 1.203, 15.438], [4.679, 9.098, 17.736]]}, "structure_after_r2SCAN": {"cell_angstrom": [10.5, 10.5, 29.0], "elements": "O Si O Si O O O O O O Si O Si O O O O Si O Si O O O Si O O Si O O O O Si Si Si O O Si O Si O O O O O O O Si Si Si O Si O Si Si O Si O O O O Si O Si Si O O O O O O Si O O Hf O O O O O O O Hf O O Hf O O Hf Hf Hf Hf O O O O O Hf O O O O O Hf O Hf Hf Hf O Hf O Hf Hf O O O Hf O Hf Hf O O O O Hf O O O O O O Hf O O Hf O O Hf O O Hf Hf O O O Li O O Li O Y O O Y O O O O Y Y O Y Y", "tags": "100011000101101101011011100110011111000111001110001001111000010000000100112112122211122211122211212112212121122112112112212212222112221121122211111111111111111111", "positions_angstrom": [[1.146, 3.676, 9.917], [8.499, 0.38, 6.599], [6.005, 5.307, 8.192], [9.253, 5.872, 7.134], [6.417, 1.903, 12.198], [6.964, 3.451, 10.034], [2.183, 1.842, 8.38], [8.112, 10.235, 8.042], [0.698, 2.908, 6.46], [6.4, 7.298, 14.148], [9.8, 2.844, 7.307], [7.354, 6.453, 10.436], [0.994, 2.125, 9.446], [5.594, 0.103, 7.573], [3.008, 6.39, 10.86], [0.85, 1.239, 10.816], [1.512, 9.627, 8.049], [2.378, 6.755, 15.899], [10.091, 1.973, 8.643], [8.104, 7.602, 9.612], [4.527, 4.294, 10.143], [7.318, 10.379, 5.587], [9.721, 7.16, 15.45], [3.842, 5.107, 11.392], [6.525, 0.912, 9.927], [7.854, 5.862, 6.302], [1.434, 7.113, 6.285], [4.916, 2.924, 13.952], [2.765, 8.69, 9.984], [1.994, 0.681, 6.02], [9.397, 4.352, 7.673], [6.506, 2.702, 13.629], [10.196, 1.731, 11.915], [1.02, 4.288, 11.412], [9.084, 6.978, 12.852], [3.568, 8.489, 12.494], [5.011, 2.874, 6.384], [5.503, 6.865, 6.084], [4.252, 7.87, 6.092], [6.913, 8.787, 9.384], [1.082, 8.057, 11.985], [10.172, 0.768, 13.198], [9.069, 6.907, 8.398], [4.816, 9.271, 5.376], [8.787, 1.829, 11.13], [2.586, 4.193, 12.018], [9.863, 5.694, 16.141], [2.5, 8.381, 8.44], [2.096, 2.129, 6.776], [8.59, 2.023, 6.577], [2.61, 7.873, 11.353], [5.71, 4.23, 5.803], [5.738, 3.947, 9.068], [10.142, 7.2, 11.688], [4.813, 5.608, 12.579], [7.222, 2.049, 10.832], [9.42, 8.083, 10.521], [1.685, 7.072, 7.905], [0.053, 6.23, 6.166], [9.991, 10.393, 6.293], [1.025, 9.971, 6.519], [8.097, 5.572, 16.186], [6.66, 10.376, 8.755], [6.28, 5.552, 6.591], [3.852, 8.416, 7.559], [5.303, 1.534, 5.502], [3.381, 3.003, 6.35], [5.571, 2.79, 7.929], [1.128, 8.597, 5.69], [0.312, 5.724, 11.325], [5.718, 0.02, 5.95], [2.946, 6.941, 5.599], [1.333, 2.415, 18.61], [7.967, 9.547, 18.063], [6.255, 9.26, 21.659], [4.554, 5.343, 19.888], [1.149, 7.865, 19.482], [6.253, 4.014, 21.66], [9.936, 3.997, 16.405], [8.006, 3.688, 23.471], [8.005, 8.939, 23.472], [4.503, 5.128, 21.954], [0.49, 10.166, 15.567], [4.513, 10.524, 19.822], [9.928, 1.489, 19.314], [9.754, 9.262, 21.655], [1.012, 1.245, 23.419], [8.004, 10.377, 21.946], [0.85, 4.26, 18.033], [2.819, 1.174, 19.295], [7.735, 7.566, 15.617], [9.757, 1.287, 21.464], [4.506, 1.245, 23.418], [2.752, 4.015, 21.661], [9.506, 3.357, 18.914], [9.637, 8.469, 17.951], [4.506, 10.376, 21.946], [4.478, 7.764, 19.253], [1.002, 3.686, 23.479], [6.186, 0.17, 17.754], [7.863, 8.116, 19.666], [6.254, 6.538, 21.469], [2.754, 7.792, 23.05], [7.996, 5.483, 19.712], [2.754, 2.539, 23.046], [4.648, 4.028, 18.108], [9.755, 2.541, 23.047], [1.162, 5.665, 16.075], [4.396, 7.76, 14.18], [1.0, 8.939, 23.473], [1.004, 5.126, 21.953], [9.776, 7.122, 19.456], [7.355, 4.032, 13.424], [2.757, 1.292, 21.458], [0.996, 0.165, 19.748], [2.759, 6.611, 19.335], [4.5, 3.686, 23.474], [6.262, 6.771, 19.331], [8.032, 4.43, 17.933], [9.758, 4.011, 21.66], [7.997, 1.249, 23.416], [2.587, 7.615, 17.303], [1.01, 6.498, 23.422], [1.003, 10.378, 21.945], [0.978, 5.302, 19.813], [2.759, 6.542, 21.466], [2.753, 9.266, 21.664], [9.754, 6.537, 21.469], [8.006, 6.497, 23.424], [9.882, 5.866, 17.871], [6.084, 1.358, 19.361], [6.253, 1.288, 21.46], [4.506, 8.935, 23.472], [6.255, 7.789, 23.051], [4.193, 2.842, 16.669], [8.017, 0.434, 19.75], [9.755, 7.794, 23.048], [4.684, 9.26, 15.368], [4.342, 2.538, 19.442], [6.252, 2.54, 23.044], [8.006, 5.127, 21.951], [4.505, 6.495, 23.428], [2.943, 0.098, 17.618], [9.432, 0.638, 17.602], [4.503, 4.671, 14.363], [6.671, 7.932, 17.422], [6.137, 5.39, 17.834], [3.321, 2.399, 13.004], [3.831, 6.153, 15.394], [7.183, 5.927, 12.462], [2.801, 4.981, 18.027], [0.166, 3.25, 12.333], [1.523, 9.888, 13.758], [2.979, 0.864, 13.996], [7.031, 1.659, 14.775], [2.235, 7.9, 14.749], [8.075, 9.508, 15.901], [9.127, 0.787, 15.306], [1.009, 9.419, 17.497], [6.719, 2.952, 18.333], [4.602, 1.204, 15.357], [4.583, 9.128, 17.6]]}, "run_times": ["melt and quench of 2 cells with the learned potential PET-MAD, 64 runs (162 atoms): 1,920 to 5,790 s each on 4 vCPUs (AMD EPYC, Intel Xeon).", "r²SCAN relaxation, 128 runs (162 atoms): 92 to 1,271 s each on 16 vCPUs (AMD EPYC, Intel Xeon).", "HSE06 single point, 4 runs (162 atoms): 438 to 804 s each on 16 vCPUs (AMD EPYC, Intel Xeon)."]}